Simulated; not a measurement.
{"material": "amorphous Sm₀.₇Sr₀.₃O₁.₃₅ on 4H-SiC", "family": "amorphous insulators on GaN and silicon carbide", "design": {"channel": "4H-SiC", "host": "Sm", "guest": "Sr", "share": 0.3, "nitrogen": 0}, "what": "one periodic stack of amorphous Sm₀.₇Sr₀.₃O₁.₃₅ and 4H-SiC(0001), with two interfaces", "formula": "Sm26Sr11C120H24O62Si120", "method": "Quenched from the melt with the learned potential PET-MAD, and partly relaxed in r²SCAN (our DFT code) with the channel's inner planes held. The barriers use this stack's line-up, HSE06 edges for the channel, and dielectric-dependent PBE0 edges for the vibrating glass. The channel is two mirrored halves, whose backs are capped with hydrogen and face each other across a gap.", "check_against_measurements": {"summary": "Barriers for holes were compared with 18 photoemission values from three groups, mostly of simple oxides on GaN. A change of insulator within one group's values was 0.63 eV off, against 1.03 eV for predicting no change, but among the metal oxides alone it was hardly better than predicting no change. Barriers for electrons failed the same check (1.6 eV off, no better than no change), and oxynitrides, the interface's own dipole and the other properties are unchecked.", "properties": {"barrier for holes": {"bar": "missed, with an error in a change of 0.63 eV, where 0.5 was allowed and predicting no change gives 1.03", "least_change_taken_as_resolved": "0.65 eV"}}, "failed": {"barrier for electrons": "an error in a change of 1.63 eV, against a bar of 0.50 and 1.60 for predicting no change"}}, "known_limit": "Against 12 measured cases on GaN and SiC, ten of this method's conduction edges were within about 0.8 eV, as often high as low. MgO's was about 3 eV too low, and that of an oxide of Al and Ti 1.5 eV too high. So a change in the barrier for electrons between insulators was no better than predicting none. Where our DFT code holds a lanthanide's 4f shell in the core, it uses pslibrary's PAW files with an added f projector. That projector was set by agreement with VASP, so a repeat in VASP isn't wholly independent.", "caveats": ["The learned potential treated Sm as Y. DFT has Sm with its 4f shell in the core, so the edges leave out any 4f levels.", "By our own rule, a cell is partly crystallised if its cations' strongest Bragg peak is over half a perfect crystal's. Glassy ones have 0.15 to 0.4 of it, and some lie between.", "The hybrid's gaps of these glasses can miss those of real films by about 2 eV either way. Silica's is 9.9 eV against a measured 8.9 (Afanas'ev and Stesmans, 2000), and MgO's barriers on GaN are 2.3 eV for holes and 0.1 for electrons, against a measured 1.2 and 2.8 (Supardan and colleagues, 2019)."], "quench_ps": 13.8, "partly_crystallised": false, "strongest_bragg_peak_of_the_cations": 0.253, "barriers_ev": {"electrons": 0.553, "holes": 1.3}, "r2scan_gap_at_one_k_point_ev": 1.106, "largest_force_left_ev_angstrom": 0.115, "structure_from_learned_potential": {"lattice_angstrom": [[9.228, 5.328, 0.0], [-9.228, 5.328, 0.0], [0.0, 0.0, 47.721]], "sites_fractional": [["Si", 0.9984, 0.4997, 0.5766], ["Si", 0.1588, 0.831, 0.575], ["Si", 0.0019, 0.0035, 0.5756], ["Si", 0.165, 0.3397, 0.5748], ["Si", 0.3337, 0.6683, 0.5772], ["Si", 0.3331, 0.1659, 0.5658], ["Si", 0.4969, 0.4971, 0.5747], ["Si", 0.666, 0.8328, 0.5773], ["Si", 0.4985, 0.9997, 0.5737], ["Si", 0.6662, 0.329, 0.5751], ["Si", 0.8315, 0.6687, 0.5757], ["Si", 0.8364, 0.1664, 0.5753], ["C", 0.1658, 0.6668, 0.5627], ["C", 0.3292, 0.9962, 0.5606], ["C", 0.1673, 0.171, 0.5611], ["C", 0.3331, 0.5029, 0.5616], ["C", 0.4994, 0.8329, 0.5623], ["C", 0.5019, 0.3327, 0.5606], ["C", 0.6643, 0.6656, 0.5621], ["C", 0.8336, 0.9986, 0.5621], ["C", 0.6668, 0.165, 0.5612], ["C", 0.8317, 0.4999, 0.5625], ["C", 0.9972, 0.8347, 0.5613], ["C", 0.9987, 0.3352, 0.5612], ["Si", 0.1663, 0.666, 0.5225], ["Si", 0.3324, 0.9982, 0.5206], ["Si", 0.1657, 0.1675, 0.5208], ["Si", 0.3333, 0.5016, 0.522], ["Si", 0.5002, 0.8327, 0.5223], ["Si", 0.5015, 0.3343, 0.5207], ["Si", 0.6664, 0.6671, 0.5223], ["Si", 0.8327, 0.9989, 0.5224], ["Si", 0.6675, 0.1665, 0.5218], ["Si", 0.8335, 0.5001, 0.5224], ["Si", 0.9986, 0.8329, 0.5219], ["Si", 0.9997, 0.3343, 0.5219], ["C", 0.1667, 0.5, 0.5084], ["C", 0.3333, 0.8333, 0.5084], ["C", 0.1667, 1.0, 0.5084], ["C", 0.3333, 0.3333, 0.5084], ["C", 0.5, 0.6667, 0.5084], ["C", 0.5, 0.1667, 0.5084], ["C", 0.6667, 0.5, 0.5084], ["C", 0.8333, 0.8333, 0.5084], ["C", 0.6667, 1.0, 0.5084], ["C", 0.8333, 0.3333, 0.5084], ["C", 0.0, 0.6667, 0.5084], ["C", 0.0, 0.1667, 0.5084], ["Si", 0.1667, 0.5, 0.4687], ["Si", 0.3333, 0.8333, 0.4687], ["Si", 0.1667, 1.0, 0.4687], ["Si", 0.3333, 0.3333, 0.4687], ["Si", 0.5, 0.6667, 0.4687], ["Si", 0.5, 0.1667, 0.4687], ["Si", 0.6667, 0.5, 0.4687], ["Si", 0.8333, 0.8333, 0.4687], ["Si", 0.6667, 1.0, 0.4687], ["Si", 0.8333, 0.3333, 0.4687], ["Si", 0.0, 0.6667, 0.4687], ["Si", 0.0, 0.1667, 0.4687], ["C", 0.1667, 0.6667, 0.4555], ["C", 0.3333, 0.0, 0.4555], ["C", 0.1667, 0.1667, 0.4555], ["C", 0.3333, 0.5, 0.4555], ["C", 0.5, 0.8333, 0.4555], ["C", 0.5, 0.3333, 0.4555], ["C", 0.6667, 0.6667, 0.4555], ["C", 0.8333, 0.0, 0.4555], ["C", 0.6667, 0.1667, 0.4555], ["C", 0.8333, 0.5, 0.4555], ["C", 0.0, 0.8333, 0.4555], ["C", 0.0, 0.3333, 0.4555], ["Si", 0.1667, 0.6667, 0.416], ["Si", 0.3333, 0.0, 0.416], ["Si", 0.1667, 0.1667, 0.416], ["Si", 0.3333, 0.5, 0.416], ["Si", 0.5, 0.8333, 0.416], ["Si", 0.5, 0.3333, 0.416], ["Si", 0.6667, 0.6667, 0.416], ["Si", 0.8333, 0.0, 0.416], ["Si", 0.6667, 0.1667, 0.416], ["Si", 0.8333, 0.5, 0.416], ["Si", 0.0, 0.8333, 0.416], ["Si", 0.0, 0.3333, 0.416], ["C", 1.0, 0.5, 0.4029], ["C", 0.1667, 0.8333, 0.4029], ["C", 0.0, 0.0, 0.4029], ["C", 0.1667, 0.3333, 0.4029], ["C", 0.3333, 0.6667, 0.4029], ["C", 0.3333, 0.1667, 0.4029], ["C", 0.5, 0.5, 0.4029], ["C", 0.6667, 0.8333, 0.4029], ["C", 0.5, 1.0, 0.4029], ["C", 0.6667, 0.3333, 0.4029], ["C", 0.8333, 0.6667, 0.4029], ["C", 0.8333, 0.1667, 0.4029], ["Si", 1.0, 0.5, 0.3632], ["Si", 0.1667, 0.8333, 0.3632], ["Si", 0.0, 0.0, 0.3632], ["Si", 0.1667, 0.3333, 0.3632], ["Si", 0.3333, 0.6667, 0.3632], ["Si", 0.3333, 0.1667, 0.3632], ["Si", 0.5, 0.5, 0.3632], ["Si", 0.6667, 0.8333, 0.3632], ["Si", 0.5, 1.0, 0.3632], ["Si", 0.6667, 0.3333, 0.3632], ["Si", 0.8333, 0.6667, 0.3632], ["Si", 0.8333, 0.1667, 0.3632], ["C", 0.1667, 0.6667, 0.35], ["C", 0.3333, 0.0, 0.35], ["C", 0.1667, 0.1667, 0.35], ["C", 0.3333, 0.5, 0.35], ["C", 0.5, 0.8333, 0.35], ["C", 0.5, 0.3333, 0.35], ["C", 0.6667, 0.6667, 0.35], ["C", 0.8333, 0.0, 0.35], ["C", 0.6667, 0.1667, 0.35], ["C", 0.8333, 0.5, 0.35], ["C", 0.0, 0.8333, 0.35], ["C", 0.0, 0.3333, 0.35], ["H", 0.1667, 0.6667, 0.3276], ["H", 0.3333, 0.0, 0.3276], ["H", 0.1667, 0.1667, 0.3276], ["H", 0.3333, 0.5, 0.3276], ["H", 0.5, 0.8333, 0.3276], ["H", 0.5, 0.3333, 0.3276], ["H", 0.6667, 0.6667, 0.3276], ["H", 0.8333, 0.0, 0.3276], ["H", 0.6667, 0.1667, 0.3276], ["H", 0.8333, 0.5, 0.3276], ["H", 0.0, 0.8333, 0.3276], ["H", 0.0, 0.3333, 0.3276], ["Si", 0.0048, 0.5045, 0.9996], ["Si", 0.1685, 0.8392, 0.0005], ["Si", 0.9985, 0.9988, 0.9976], ["Si", 0.1658, 0.3296, 0.9987], ["Si", 0.3363, 0.6662, 0.0016], ["Si", 0.3382, 0.1706, 0.0], ["Si", 0.4993, 0.5, 0.9998], ["Si", 0.6678, 0.8361, 0.9996], ["Si", 0.4985, 0.9975, 0.9989], ["Si", 0.6669, 0.3329, 0.9997], ["Si", 0.8338, 0.6659, 0.0056], ["Si", 0.8337, 0.1701, 0.998], ["C", 0.1695, 0.6712, 0.0132], ["C", 0.3358, 0.0028, 0.0134], ["C", 0.1662, 0.1637, 0.0123], ["C", 0.3325, 0.4972, 0.0135], ["C", 0.5018, 0.8341, 0.0137], ["C", 0.503, 0.3363, 0.0134], ["C", 0.6664, 0.6677, 0.0132], ["C", 0.8353, 0.0032, 0.012], ["C", 0.6658, 0.1658, 0.0125], ["C", 0.8345, 0.4989, 0.0136], ["C", 0.0001, 0.835, 0.0135], ["C", 0.001, 0.3346, 0.0123], ["Si", 0.1673, 0.6674, 0.0527], ["Si", 0.3343, 0.0007, 0.0527], ["Si", 0.1661, 0.166, 0.0521], ["Si", 0.3327, 0.4988, 0.0527], ["Si", 0.5006, 0.8341, 0.0528], ["Si", 0.5002, 0.3335, 0.0527], ["Si", 0.6661, 0.6669, 0.0533], ["Si", 0.8341, 0.0015, 0.052], ["Si", 0.6663, 0.166, 0.0522], ["Si", 0.8334, 0.4992, 0.0534], ["Si", 0.0004, 0.8344, 0.0533], ["Si", 0.0002, 0.3332, 0.0521], ["C", 0.1667, 0.5, 0.0658], ["C", 0.3333, 0.8333, 0.0658], ["C", 0.1667, 1.0, 0.0658], ["C", 0.3333, 0.3333, 0.0658], ["C", 0.5, 0.6667, 0.0658], ["C", 0.5, 0.1667, 0.0658], ["C", 0.6667, 0.5, 0.0658], ["C", 0.8333, 0.8333, 0.0658], ["C", 0.6667, 1.0, 0.0658], ["C", 0.8333, 0.3333, 0.0658], ["C", 0.0, 0.6667, 0.0658], ["C", 0.0, 0.1667, 0.0658], ["Si", 0.1667, 0.5, 0.1055], ["Si", 0.3333, 0.8333, 0.1055], ["Si", 0.1667, 1.0, 0.1055], ["Si", 0.3333, 0.3333, 0.1055], ["Si", 0.5, 0.6667, 0.1055], ["Si", 0.5, 0.1667, 0.1055], ["Si", 0.6667, 0.5, 0.1055], ["Si", 0.8333, 0.8333, 0.1055], ["Si", 0.6667, 1.0, 0.1055], ["Si", 0.8333, 0.3333, 0.1055], ["Si", 0.0, 0.6667, 0.1055], ["Si", 0.0, 0.1667, 0.1055], ["C", 0.1667, 0.6667, 0.1187], ["C", 0.3333, 0.0, 0.1187], ["C", 0.1667, 0.1667, 0.1187], ["C", 0.3333, 0.5, 0.1187], ["C", 0.5, 0.8333, 0.1187], ["C", 0.5, 0.3333, 0.1187], ["C", 0.6667, 0.6667, 0.1187], ["C", 0.8333, 0.0, 0.1187], ["C", 0.6667, 0.1667, 0.1187], ["C", 0.8333, 0.5, 0.1187], ["C", 0.0, 0.8333, 0.1187], ["C", 0.0, 0.3333, 0.1187], ["Si", 0.1667, 0.6667, 0.1583], ["Si", 0.3333, 0.0, 0.1583], ["Si", 0.1667, 0.1667, 0.1583], ["Si", 0.3333, 0.5, 0.1583], ["Si", 0.5, 0.8333, 0.1583], ["Si", 0.5, 0.3333, 0.1583], ["Si", 0.6667, 0.6667, 0.1583], ["Si", 0.8333, 0.0, 0.1583], ["Si", 0.6667, 0.1667, 0.1583], ["Si", 0.8333, 0.5, 0.1583], ["Si", 0.0, 0.8333, 0.1583], ["Si", 0.0, 0.3333, 0.1583], ["C", 1.0, 0.5, 0.1714], ["C", 0.1667, 0.8333, 0.1714], ["C", 0.0, 0.0, 0.1714], ["C", 0.1667, 0.3333, 0.1714], ["C", 0.3333, 0.6667, 0.1714], ["C", 0.3333, 0.1667, 0.1714], ["C", 0.5, 0.5, 0.1714], ["C", 0.6667, 0.8333, 0.1714], ["C", 0.5, 1.0, 0.1714], ["C", 0.6667, 0.3333, 0.1714], ["C", 0.8333, 0.6667, 0.1714], ["C", 0.8333, 0.1667, 0.1714], ["Si", 1.0, 0.5, 0.211], ["Si", 0.1667, 0.8333, 0.211], ["Si", 0.0, 0.0, 0.211], ["Si", 0.1667, 0.3333, 0.211], ["Si", 0.3333, 0.6667, 0.211], ["Si", 0.3333, 0.1667, 0.211], ["Si", 0.5, 0.5, 0.211], ["Si", 0.6667, 0.8333, 0.211], ["Si", 0.5, 1.0, 0.211], ["Si", 0.6667, 0.3333, 0.211], ["Si", 0.8333, 0.6667, 0.211], ["Si", 0.8333, 0.1667, 0.211], ["C", 0.1667, 0.6667, 0.2243], ["C", 0.3333, 0.0, 0.2243], ["C", 0.1667, 0.1667, 0.2243], ["C", 0.3333, 0.5, 0.2243], ["C", 0.5, 0.8333, 0.2243], ["C", 0.5, 0.3333, 0.2243], ["C", 0.6667, 0.6667, 0.2243], ["C", 0.8333, 0.0, 0.2243], ["C", 0.6667, 0.1667, 0.2243], ["C", 0.8333, 0.5, 0.2243], ["C", 0.0, 0.8333, 0.2243], ["C", 0.0, 0.3333, 0.2243], ["H", 0.1667, 0.6667, 0.2467], ["H", 0.3333, 0.0, 0.2467], ["H", 0.1667, 0.1667, 0.2467], ["H", 0.3333, 0.5, 0.2467], ["H", 0.5, 0.8333, 0.2467], ["H", 0.5, 0.3333, 0.2467], ["H", 0.6667, 0.6667, 0.2467], ["H", 0.8333, 0.0, 0.2467], ["H", 0.6667, 0.1667, 0.2467], ["H", 0.8333, 0.5, 0.2467], ["H", 0.0, 0.8333, 0.2467], ["H", 0.0, 0.3333, 0.2467], ["O", 0.6747, 0.3414, 0.9657], ["O", 0.5026, 0.5063, 0.9658], ["Sr", 0.7687, 0.0925, 0.8036], ["O", 0.9203, 0.9019, 0.683], ["O", 0.6556, 0.5336, 0.6609], ["O", 0.2205, 0.0129, 0.659], ["O", 0.6707, 0.8341, 0.9659], ["O", 0.2398, 0.1485, 0.8366], ["Sr", 0.5254, 0.2957, 0.6888], ["Sm", 0.1578, 0.4855, 0.6421], ["O", 0.9971, 0.499, 0.6111], ["O", 0.4831, 0.0036, 0.6076], ["Sr", 0.6697, 0.4544, 0.7589], ["O", 0.1622, 0.3418, 0.6085], ["Sm", 0.4657, 0.074, 0.8847], ["Sr", 0.7697, 0.4986, 0.864], ["Sm", 0.7802, 0.9367, 0.7464], ["O", 0.0028, 0.5142, 0.9662], ["O", 0.4636, 0.516, 0.9083], ["O", 0.7197, 0.1777, 0.906], ["O", 0.206, 0.9167, 0.7944], ["O", 0.3345, 0.9304, 0.8502], ["Sr", 0.4248, 0.8083, 0.8139], ["O", 0.6208, 0.6016, 0.8514], ["O", 0.8245, 0.1758, 0.9638], ["Sr", 0.8145, 0.2343, 0.7082], ["O", 0.6582, 0.3159, 0.6093], ["O", 0.2209, 0.8993, 0.9083], ["Sm", 0.1034, 0.9069, 0.8344], ["O", 0.2926, 0.6267, 0.7226], ["O", 0.2524, 0.9099, 0.7266], ["O", 0.0157, 0.6913, 0.8568], ["O", 0.3316, 0.445, 0.66], ["O", 0.6135, 0.9803, 0.7298], ["Sm", 0.3632, 0.4833, 0.7054], ["O", 0.6254, 0.2556, 0.7297], ["O", 0.5679, 0.7167, 0.6859], ["O", 0.9989, 0.9446, 0.7441], ["Sr", 0.8496, 0.0516, 0.8707], ["Sm", 0.2981, 0.4972, 0.9371], ["Sr", 0.2844, 0.2378, 0.6295], ["Sm", 0.8156, 0.4953, 0.6388], ["O", 0.9079, 0.1469, 0.7622], ["Sr", 0.1708, 0.1819, 0.7648], ["O", 0.3749, 0.1998, 0.9071], ["O", 0.6397, 0.9012, 0.8455], ["Sm", 0.0394, 0.7852, 0.7618], ["O", 0.7531, 0.4927, 0.9162], ["O", 0.997, 0.982, 0.9635], ["O", 0.7317, 0.3025, 0.6664], ["Sm", 0.2082, 0.7161, 0.8752], ["O", 0.8387, 0.6775, 0.61], ["O", 0.8563, 0.6804, 0.7918], ["O", 0.5551, 0.2546, 0.8532], ["O", 0.3551, 0.1833, 0.966], ["Sm", 0.3194, 0.8769, 0.6398], ["O", 0.5389, 0.0481, 0.7929], ["Sm", 0.1388, 0.0091, 0.7026], ["O", 0.2641, 0.7011, 0.6676], ["Sr", 0.3878, 0.3636, 0.8631], ["Sm", 0.6639, 0.9895, 0.9346], ["O", 0.6588, 0.8225, 0.6112], ["O", 0.1534, 0.8397, 0.6089], ["O", 0.1682, 0.323, 0.9648], ["O", 0.3394, 0.6621, 0.9676], ["Sm", 0.4657, 0.0669, 0.7505], ["Sm", 0.4164, 0.1343, 0.8157], ["O", 0.5115, 0.9958, 0.6669], ["Sm", 0.0946, 0.621, 0.7006], ["O", 0.4275, 0.2354, 0.7758], ["Sm", 0.5384, 0.636, 0.6404], ["Sm", 0.4584, 0.8284, 0.6992], ["Sm", 0.772, 0.6705, 0.6957], ["Sm", 0.5413, 0.7255, 0.878], ["O", 0.2562, 0.2367, 0.7157], ["O", 0.1776, 0.5832, 0.9148], ["O", 0.574, 0.5144, 0.7211], ["Sr", 0.7888, 0.7348, 0.9378], ["O", 0.9633, 0.6722, 0.668], ["O", 0.3335, 0.669, 0.6119], ["O", 0.8404, 0.1665, 0.6089], ["O", 0.3381, 0.6374, 0.8547], ["O", 0.668, 0.8485, 0.7852], ["Sm", 0.8494, 0.3712, 0.9354], ["Sm", 0.9918, 0.8633, 0.6401], ["O", 0.0292, 0.0249, 0.609], ["O", 0.7499, 0.8813, 0.9059], ["Sm", 0.5303, 0.3708, 0.934], ["O", 0.0374, 0.4172, 0.683], ["O", 0.4849, 0.4711, 0.6081], ["Sm", 0.1939, 0.0425, 0.9366], ["O", 0.9162, 0.6168, 0.7292], ["O", 0.9222, 0.9484, 0.8345], ["Sm", 0.7416, 0.7597, 0.8175], ["O", 0.4655, 0.867, 0.9064], ["Sm", 0.2888, 0.7931, 0.9391], ["O", 0.168, 0.8584, 0.9667], ["O", 0.4882, 0.9784, 0.9648], ["Sm", 0.669, 0.1362, 0.635]]}, "structure_after_r2scan": {"lattice_angstrom": [[9.228, 5.328, 0.0], [-9.228, 5.328, 0.0], [0.0, 0.0, 47.721]], "sites_fractional": [["Si", 0.0014, 0.5, 0.5755], ["Si", 0.1578, 0.8305, 0.5744], ["Si", 0.003, 0.0036, 0.5743], ["Si", 0.168, 0.3378, 0.5738], ["Si", 0.3343, 0.6673, 0.5765], ["Si", 0.3332, 0.1651, 0.564], ["Si", 0.4991, 0.4989, 0.5739], ["Si", 0.6678, 0.8361, 0.5765], ["Si", 0.4983, 0.9988, 0.5736], ["Si", 0.6659, 0.3273, 0.5751], ["Si", 0.8318, 0.6702, 0.5752], ["Si", 0.8401, 0.1679, 0.5748], ["C", 0.1673, 0.6677, 0.5621], ["C", 0.3297, 0.9961, 0.5604], ["C", 0.1682, 0.17, 0.56], ["C", 0.3347, 0.5026, 0.561], ["C", 0.4998, 0.8331, 0.5619], ["C", 0.5021, 0.3323, 0.5604], ["C", 0.6653, 0.6675, 0.5617], ["C", 0.8349, 0.9998, 0.5615], ["C", 0.6678, 0.1644, 0.5613], ["C", 0.832, 0.4998, 0.5627], ["C", 0.9972, 0.8343, 0.5606], ["C", 0.0016, 0.3356, 0.5607], ["Si", 0.1665, 0.6662, 0.5223], ["Si", 0.3324, 0.998, 0.5204], ["Si", 0.1659, 0.1673, 0.5203], ["Si", 0.3335, 0.5017, 0.5219], ["Si", 0.5005, 0.8328, 0.5223], ["Si", 0.5015, 0.3342, 0.5204], ["Si", 0.6665, 0.6677, 0.5222], ["Si", 0.8328, 0.9989, 0.5221], ["Si", 0.6678, 0.1661, 0.5219], ["Si", 0.8335, 0.4998, 0.5225], ["Si", 0.9984, 0.8326, 0.5216], ["Si", 0.0003, 0.3344, 0.5217], ["C", 0.1667, 0.5, 0.5084], ["C", 0.3333, 0.8333, 0.5084], ["C", 0.1667, 1.0, 0.5084], ["C", 0.3333, 0.3333, 0.5084], ["C", 0.5, 0.6667, 0.5084], ["C", 0.5, 0.1667, 0.5084], ["C", 0.6667, 0.5, 0.5084], ["C", 0.8333, 0.8333, 0.5084], ["C", 0.6667, 1.0, 0.5084], ["C", 0.8333, 0.3333, 0.5084], ["C", 0.0, 0.6667, 0.5084], ["C", 0.0, 0.1667, 0.5084], ["Si", 0.1667, 0.5, 0.4687], ["Si", 0.3333, 0.8333, 0.4687], ["Si", 0.1667, 1.0, 0.4687], ["Si", 0.3333, 0.3333, 0.4687], ["Si", 0.5, 0.6667, 0.4687], ["Si", 0.5, 0.1667, 0.4687], ["Si", 0.6667, 0.5, 0.4687], ["Si", 0.8333, 0.8333, 0.4687], ["Si", 0.6667, 1.0, 0.4687], ["Si", 0.8333, 0.3333, 0.4687], ["Si", 0.0, 0.6667, 0.4687], ["Si", 0.0, 0.1667, 0.4687], ["C", 0.1667, 0.6667, 0.4555], ["C", 0.3333, 0.0, 0.4555], ["C", 0.1667, 0.1667, 0.4555], ["C", 0.3333, 0.5, 0.4555], ["C", 0.5, 0.8333, 0.4555], ["C", 0.5, 0.3333, 0.4555], ["C", 0.6667, 0.6667, 0.4555], ["C", 0.8333, 0.0, 0.4555], ["C", 0.6667, 0.1667, 0.4555], ["C", 0.8333, 0.5, 0.4555], ["C", 0.0, 0.8333, 0.4555], ["C", 0.0, 0.3333, 0.4555], ["Si", 0.1667, 0.6667, 0.416], ["Si", 0.3333, 0.0, 0.416], ["Si", 0.1667, 0.1667, 0.416], ["Si", 0.3333, 0.5, 0.416], ["Si", 0.5, 0.8333, 0.416], ["Si", 0.5, 0.3333, 0.416], ["Si", 0.6667, 0.6667, 0.416], ["Si", 0.8333, 0.0, 0.416], ["Si", 0.6667, 0.1667, 0.416], ["Si", 0.8333, 0.5, 0.416], ["Si", 0.0, 0.8333, 0.416], ["Si", 0.0, 0.3333, 0.416], ["C", 1.0, 0.5, 0.4029], ["C", 0.1667, 0.8333, 0.4029], ["C", 0.0, 0.0, 0.4029], ["C", 0.1667, 0.3333, 0.4029], ["C", 0.3333, 0.6667, 0.4029], ["C", 0.3333, 0.1667, 0.4029], ["C", 0.5, 0.5, 0.4029], ["C", 0.6667, 0.8333, 0.4029], ["C", 0.5, 1.0, 0.4029], ["C", 0.6667, 0.3333, 0.4029], ["C", 0.8333, 0.6667, 0.4029], ["C", 0.8333, 0.1667, 0.4029], ["Si", 1.0, 0.5, 0.3632], ["Si", 0.1667, 0.8333, 0.3632], ["Si", 0.0, 0.0, 0.3632], ["Si", 0.1667, 0.3333, 0.3632], ["Si", 0.3333, 0.6667, 0.3632], ["Si", 0.3333, 0.1667, 0.3632], ["Si", 0.5, 0.5, 0.3632], ["Si", 0.6667, 0.8333, 0.3632], ["Si", 0.5, 1.0, 0.3632], ["Si", 0.6667, 0.3333, 0.3632], ["Si", 0.8333, 0.6667, 0.3632], ["Si", 0.8333, 0.1667, 0.3632], ["C", 0.1667, 0.6667, 0.35], ["C", 0.3333, 0.0, 0.35], ["C", 0.1667, 0.1667, 0.35], ["C", 0.3333, 0.5, 0.35], ["C", 0.5, 0.8333, 0.35], ["C", 0.5, 0.3333, 0.35], ["C", 0.6667, 0.6667, 0.35], ["C", 0.8333, 0.0, 0.35], ["C", 0.6667, 0.1667, 0.35], ["C", 0.8333, 0.5, 0.35], ["C", 0.0, 0.8333, 0.35], ["C", 0.0, 0.3333, 0.35], ["H", 0.1667, 0.6667, 0.3276], ["H", 0.3333, 0.0, 0.3276], ["H", 0.1667, 0.1667, 0.3276], ["H", 0.3333, 0.5, 0.3276], ["H", 0.5, 0.8333, 0.3276], ["H", 0.5, 0.3333, 0.3276], ["H", 0.6667, 0.6667, 0.3276], ["H", 0.8333, 0.0, 0.3276], ["H", 0.6667, 0.1667, 0.3276], ["H", 0.8333, 0.5, 0.3276], ["H", 0.0, 0.8333, 0.3276], ["H", 0.0, 0.3333, 0.3276], ["Si", 0.0072, 0.5076, 0.9997], ["Si", 0.166, 0.8396, 0.0016], ["Si", 0.9928, 0.9965, 0.9983], ["Si", 0.1638, 0.3266, 0.9984], ["Si", 0.3373, 0.6645, 0.0013], ["Si", 0.3374, 0.1687, 0.9999], ["Si", 0.4988, 0.4973, 0.9995], ["Si", 0.6665, 0.8346, 0.0002], ["Si", 0.4933, 0.994, 0.999], ["Si", 0.667, 0.3307, 0.9995], ["Si", 0.8328, 0.6642, 0.0092], ["Si", 0.8311, 0.168, 0.998], ["C", 0.1713, 0.6722, 0.0133], ["C", 0.3337, 0.002, 0.0138], ["C", 0.1646, 0.1616, 0.0121], ["C", 0.3316, 0.4947, 0.0131], ["C", 0.5006, 0.8324, 0.0138], ["C", 0.5028, 0.3347, 0.0131], ["C", 0.6653, 0.6654, 0.0133], ["C", 0.8326, 0.0023, 0.0127], ["C", 0.6633, 0.1632, 0.0123], ["C", 0.8348, 0.4978, 0.0136], ["C", 0.9971, 0.8336, 0.0143], ["C", 0.0001, 0.3347, 0.0117], ["Si", 0.1682, 0.6677, 0.0527], ["Si", 0.3342, 0.0006, 0.0528], ["Si", 0.1658, 0.1658, 0.052], ["Si", 0.3324, 0.4979, 0.0525], ["Si", 0.5004, 0.8341, 0.0528], ["Si", 0.4999, 0.3329, 0.0525], ["Si", 0.6656, 0.6663, 0.0537], ["Si", 0.8334, 0.0016, 0.0522], ["Si", 0.6653, 0.1652, 0.052], ["Si", 0.8334, 0.4985, 0.0537], ["Si", 0.0002, 0.8345, 0.054], ["Si", 0.0003, 0.3333, 0.0518], ["C", 0.1667, 0.5, 0.0658], ["C", 0.3333, 0.8333, 0.0658], ["C", 0.1667, 1.0, 0.0658], ["C", 0.3333, 0.3333, 0.0658], ["C", 0.5, 0.6667, 0.0658], ["C", 0.5, 0.1667, 0.0658], ["C", 0.6667, 0.5, 0.0658], ["C", 0.8333, 0.8333, 0.0658], ["C", 0.6667, 1.0, 0.0658], ["C", 0.8333, 0.3333, 0.0658], ["C", 0.0, 0.6667, 0.0658], ["C", 0.0, 0.1667, 0.0658], ["Si", 0.1667, 0.5, 0.1055], ["Si", 0.3333, 0.8333, 0.1055], ["Si", 0.1667, 1.0, 0.1055], ["Si", 0.3333, 0.3333, 0.1055], ["Si", 0.5, 0.6667, 0.1055], ["Si", 0.5, 0.1667, 0.1055], ["Si", 0.6667, 0.5, 0.1055], ["Si", 0.8333, 0.8333, 0.1055], ["Si", 0.6667, 1.0, 0.1055], ["Si", 0.8333, 0.3333, 0.1055], ["Si", 0.0, 0.6667, 0.1055], ["Si", 0.0, 0.1667, 0.1055], ["C", 0.1667, 0.6667, 0.1187], ["C", 0.3333, 0.0, 0.1187], ["C", 0.1667, 0.1667, 0.1187], ["C", 0.3333, 0.5, 0.1187], ["C", 0.5, 0.8333, 0.1187], ["C", 0.5, 0.3333, 0.1187], ["C", 0.6667, 0.6667, 0.1187], ["C", 0.8333, 0.0, 0.1187], ["C", 0.6667, 0.1667, 0.1187], ["C", 0.8333, 0.5, 0.1187], ["C", 0.0, 0.8333, 0.1187], ["C", 0.0, 0.3333, 0.1187], ["Si", 0.1667, 0.6667, 0.1583], ["Si", 0.3333, 0.0, 0.1583], ["Si", 0.1667, 0.1667, 0.1583], ["Si", 0.3333, 0.5, 0.1583], ["Si", 0.5, 0.8333, 0.1583], ["Si", 0.5, 0.3333, 0.1583], ["Si", 0.6667, 0.6667, 0.1583], ["Si", 0.8333, 0.0, 0.1583], ["Si", 0.6667, 0.1667, 0.1583], ["Si", 0.8333, 0.5, 0.1583], ["Si", 0.0, 0.8333, 0.1583], ["Si", 0.0, 0.3333, 0.1583], ["C", 1.0, 0.5, 0.1714], ["C", 0.1667, 0.8333, 0.1714], ["C", 0.0, 0.0, 0.1714], ["C", 0.1667, 0.3333, 0.1714], ["C", 0.3333, 0.6667, 0.1714], ["C", 0.3333, 0.1667, 0.1714], ["C", 0.5, 0.5, 0.1714], ["C", 0.6667, 0.8333, 0.1714], ["C", 0.5, 1.0, 0.1714], ["C", 0.6667, 0.3333, 0.1714], ["C", 0.8333, 0.6667, 0.1714], ["C", 0.8333, 0.1667, 0.1714], ["Si", 1.0, 0.5, 0.211], ["Si", 0.1667, 0.8333, 0.211], ["Si", 0.0, 0.0, 0.211], ["Si", 0.1667, 0.3333, 0.211], ["Si", 0.3333, 0.6667, 0.211], ["Si", 0.3333, 0.1667, 0.211], ["Si", 0.5, 0.5, 0.211], ["Si", 0.6667, 0.8333, 0.211], ["Si", 0.5, 1.0, 0.211], ["Si", 0.6667, 0.3333, 0.211], ["Si", 0.8333, 0.6667, 0.211], ["Si", 0.8333, 0.1667, 0.211], ["C", 0.1667, 0.6667, 0.2243], ["C", 0.3333, 0.0, 0.2243], ["C", 0.1667, 0.1667, 0.2243], ["C", 0.3333, 0.5, 0.2243], ["C", 0.5, 0.8333, 0.2243], ["C", 0.5, 0.3333, 0.2243], ["C", 0.6667, 0.6667, 0.2243], ["C", 0.8333, 0.0, 0.2243], ["C", 0.6667, 0.1667, 0.2243], ["C", 0.8333, 0.5, 0.2243], ["C", 0.0, 0.8333, 0.2243], ["C", 0.0, 0.3333, 0.2243], ["H", 0.1667, 0.6667, 0.2467], ["H", 0.3333, 0.0, 0.2467], ["H", 0.1667, 0.1667, 0.2467], ["H", 0.3333, 0.5, 0.2467], ["H", 0.5, 0.8333, 0.2467], ["H", 0.5, 0.3333, 0.2467], ["H", 0.6667, 0.6667, 0.2467], ["H", 0.8333, 0.0, 0.2467], ["H", 0.6667, 0.1667, 0.2467], ["H", 0.8333, 0.5, 0.2467], ["H", 0.0, 0.8333, 0.2467], ["H", 0.0, 0.3333, 0.2467], ["O", 0.6847, 0.3435, 0.9658], ["O", 0.5064, 0.5043, 0.9653], ["Sr", 0.8164, 0.0949, 0.8012], ["O", 0.922, 0.9156, 0.6905], ["O", 0.6608, 0.5328, 0.661], ["O", 0.2197, 0.0166, 0.6572], ["O", 0.6664, 0.8242, 0.9667], ["O", 0.2529, 0.1621, 0.8252], ["Sr", 0.5419, 0.2945, 0.6903], ["Sm", 0.1558, 0.468, 0.6419], ["O", 0.0052, 0.4995, 0.6097], ["O", 0.4786, 0.9997, 0.6074], ["Sr", 0.6896, 0.4575, 0.7588], ["O", 0.1732, 0.3339, 0.6074], ["Sm", 0.4524, 0.0634, 0.8876], ["Sr", 0.77, 0.4978, 0.866], ["Sm", 0.8274, 0.9437, 0.7417], ["O", 0.0166, 0.5348, 0.9662], ["O", 0.4712, 0.511, 0.9068], ["O", 0.7118, 0.1651, 0.9051], ["O", 0.2729, 0.9159, 0.7933], ["O", 0.3391, 0.9286, 0.8508], ["Sr", 0.4386, 0.818, 0.8129], ["O", 0.6182, 0.5869, 0.8493], ["O", 0.8231, 0.1709, 0.9638], ["Sr", 0.8373, 0.2329, 0.7098], ["O", 0.6536, 0.3096, 0.6092], ["O", 0.2093, 0.8922, 0.9088], ["Sm", 0.1112, 0.9024, 0.8301], ["O", 0.2962, 0.6249, 0.7269], ["O", 0.2837, 0.904, 0.7246], ["O", 0.0133, 0.6868, 0.8555], ["O", 0.339, 0.433, 0.659], ["O", 0.6482, 0.9927, 0.7295], ["Sm", 0.3645, 0.4792, 0.7056], ["O", 0.657, 0.2677, 0.7302], ["O", 0.5738, 0.7133, 0.6872], ["O", 0.0565, 0.9633, 0.7484], ["Sr", 0.8413, 0.0514, 0.8722], ["Sm", 0.2986, 0.489, 0.9357], ["Sr", 0.3082, 0.2416, 0.6282], ["Sm", 0.8234, 0.4967, 0.6377], ["O", 0.9462, 0.1594, 0.7584], ["Sr", 0.2123, 0.1998, 0.7686], ["O", 0.3509, 0.1984, 0.9057], ["O", 0.6484, 0.8922, 0.844], ["Sm", 0.0913, 0.7902, 0.7618], ["O", 0.7658, 0.4977, 0.9166], ["O", 0.9778, 0.9729, 0.9645], ["O", 0.753, 0.3052, 0.6668], ["Sm", 0.2037, 0.7015, 0.8747], ["O", 0.8357, 0.6826, 0.6094], ["O", 0.938, 0.7402, 0.7983], ["O", 0.5532, 0.2581, 0.8578], ["O", 0.3553, 0.1793, 0.9657], ["Sm", 0.3095, 0.8632, 0.6403], ["O", 0.5908, 0.0678, 0.7946], ["Sm", 0.1628, 0.0127, 0.7037], ["O", 0.278, 0.6848, 0.6683], ["Sr", 0.3827, 0.3555, 0.8605], ["Sm", 0.6462, 0.9747, 0.936], ["O", 0.6652, 0.8365, 0.6106], ["O", 0.1465, 0.8375, 0.608], ["O", 0.1638, 0.3133, 0.9643], ["O", 0.3436, 0.6572, 0.9673], ["Sm", 0.4982, 0.0725, 0.7524], ["Sm", 0.4497, 0.1429, 0.8168], ["O", 0.5039, 0.9975, 0.6684], ["Sm", 0.1028, 0.6118, 0.7022], ["O", 0.4672, 0.2491, 0.7759], ["Sm", 0.5393, 0.6414, 0.6403], ["Sm", 0.4661, 0.8337, 0.7022], ["Sm", 0.7764, 0.6681, 0.6971], ["Sm", 0.5404, 0.7141, 0.8772], ["O", 0.291, 0.2392, 0.7169], ["O", 0.1302, 0.5351, 0.9138], ["O", 0.5827, 0.5089, 0.7224], ["Sr", 0.7848, 0.7302, 0.9387], ["O", 0.9822, 0.6817, 0.6678], ["O", 0.3352, 0.6651, 0.6111], ["O", 0.8534, 0.1737, 0.6082], ["O", 0.3337, 0.6248, 0.8516], ["O", 0.7069, 0.8525, 0.7817], ["Sm", 0.8707, 0.3735, 0.9338], ["Sm", 0.9865, 0.8729, 0.6405], ["O", 0.0337, 0.0292, 0.6074], ["O", 0.7453, 0.872, 0.9061], ["Sm", 0.5333, 0.3625, 0.9332], ["O", 0.0629, 0.4044, 0.6864], ["O", 0.4947, 0.4753, 0.6071], ["Sm", 0.1777, 0.0428, 0.9369], ["O", 0.9253, 0.6212, 0.7309], ["O", 0.9387, 0.9699, 0.8363], ["Sm", 0.7602, 0.7674, 0.8186], ["O", 0.4357, 0.8288, 0.9075], ["Sm", 0.241, 0.757, 0.941], ["O", 0.1533, 0.86, 0.9681], ["O", 0.4706, 0.9691, 0.9652], ["Sm", 0.6734, 0.1269, 0.6354]]}, "definitions": "The barrier for holes is the channel's valence edge less the insulator's, and that for electrons is the insulator's conduction edge less the channel's. By our own rule, the glass's valence edge passes over one filled level for every 20 anions, which in oxides usually puts it 0.2 to 0.7 eV under the highest, and with nitrogen can put it further. Its conduction edge passes over up to as many empty levels that are spread over fewer than ten atoms.", "run_times": ["r²SCAN and HSE06 on the channel's crystal in our DFT code (8 atoms): 8 s on 16 vCPUs (Intel Xeon).", "melt, quench and vibrations of the glass with PET-MAD, 6 runs (94 atoms): 1,532 to 1,611 s each on 4 vCPUs (AMD EPYC).", "r²SCAN relaxation of the glass in our DFT code, 6 runs (94 atoms): 260 to 759 s each on 16 vCPUs (Intel Xeon).", "levels of the glass in our DFT code, once with HSE06 and twice with dielectric-dependent PBE0, 6 runs (94 atoms): 400 to 772 s each on 16 vCPUs (Intel Xeon).", "melt and quench of the insulator on the channel with PET-MAD, 10 runs (267 atoms): 1,070 to 1,434 s each on 16 vCPUs (AMD EPYC).", "r²SCAN relaxation of the stack in our DFT code, 10 runs (363 atoms): 288 to 901 s each on 16 vCPUs (Intel Xeon)."]}